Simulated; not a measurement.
{"material": "amorphous Hf₀.₆Ta₀.₄O₂.₂ on 4H-SiC", "family": "amorphous insulators on GaN and silicon carbide", "design": {"channel": "4H-SiC", "host": "Hf", "guest": "Ta", "share": 0.4, "nitrogen": 0}, "what": "one periodic stack of amorphous Hf₀.₆Ta₀.₄O₂.₂ and 4H-SiC(0001), with two interfaces", "formula": "Hf18Ta12C120H24O78Si120", "method": "Quenched from the melt with the learned potential PET-MAD, and partly relaxed in r²SCAN with the channel's inner planes held. The barriers use this stack's line-up, HSE06 edges for the channel, and dielectric-dependent PBE0 edges for the vibrating glass. The channel is two mirrored halves, whose backs are capped with hydrogen and face each other across a gap.", "check_against_measurements": {"summary": "Barriers for holes were compared with 18 photoemission values from three groups, mostly of simple oxides on GaN. A change of insulator within one group's values was 0.63 eV off, against 1.03 eV for predicting no change, but among the metal oxides alone it was hardly better than predicting no change. Barriers for electrons failed the same check (1.6 eV off, no better than no change), and oxynitrides, the interface's own dipole and the other properties are unchecked.", "properties": {"barrier for holes": {"bar": "missed, with an error in a change of 0.63 eV, where 0.5 was allowed and predicting no change gives 1.03", "least_change_taken_as_resolved": "0.65 eV"}}, "failed": {"barrier for electrons": "an error in a change of 1.63 eV, against a bar of 0.50 and 1.60 for predicting no change"}}, "known_limit": "Against 12 measured cases on GaN and SiC, ten of this method's conduction edges were within about 0.8 eV, as often high as low. MgO's was about 3 eV too low, and that of an oxide of Al and Ti 1.5 eV too high. So a change in the barrier for electrons between insulators was no better than predicting none.", "caveats": ["By our own rule, a cell is partly crystallised if its cations' strongest Bragg peak is over half a perfect crystal's. Glassy ones have 0.15 to 0.4 of it, and some lie between.", "The hybrid's gaps of these glasses can miss those of real films by about 2 eV either way. Silica's is 9.9 eV against a measured 8.9 (Afanas'ev and Stesmans, 2000), and MgO's barriers on GaN are 2.3 eV for holes and 0.1 for electrons, against a measured 1.2 and 2.8 (Supardan and colleagues, 2019)."], "against_photoemission": "This very pair wasn't compared. In the check's HfO₂ on 4H-SiC, the insulator's conduction edge over the channel's valence edge is 0.23 eV above one group's measured value, and the barrier for holes is 0.57 eV above one group's measured value. This design may miss by another amount.", "quench_ps": 13.8, "partly_crystallised": false, "strongest_bragg_peak_of_the_cations": 0.391, "barriers_ev": {"electrons": 0.905, "holes": 1.868}, "r2scan_gap_at_one_k_point_ev": 2.616, "largest_force_left_ev_angstrom": 0.059, "structure_from_learned_potential": {"lattice_angstrom": [[9.228, 5.328, 0.0], [-9.228, 5.328, 0.0], [0.0, 0.0, 44.882]], "sites_fractional": [["Si", 0.001, 0.5023, 0.611], ["Si", 0.1701, 0.8401, 0.6121], ["Si", 0.9952, 0.0019, 0.6103], ["Si", 0.1622, 0.3325, 0.6118], ["Si", 0.3346, 0.6666, 0.6097], ["Si", 0.333, 0.1694, 0.6107], ["Si", 0.5003, 0.5005, 0.61], ["Si", 0.6641, 0.8317, 0.6093], ["Si", 0.4976, 0.9984, 0.6095], ["Si", 0.6664, 0.3316, 0.6098], ["Si", 0.8341, 0.6655, 0.6116], ["Si", 0.8304, 0.1657, 0.6099], ["C", 0.1685, 0.6714, 0.5975], ["C", 0.3328, 0.003, 0.5963], ["C", 0.1644, 0.1675, 0.5971], ["C", 0.3315, 0.4977, 0.597], ["C", 0.4988, 0.8323, 0.5956], ["C", 0.4993, 0.3339, 0.5966], ["C", 0.6676, 0.6662, 0.5964], ["C", 0.8304, 0.9992, 0.5961], ["C", 0.6649, 0.1652, 0.5963], ["C", 0.8341, 0.5002, 0.5966], ["C", 0.0003, 0.8352, 0.5982], ["C", 0.9982, 0.3337, 0.5967], ["Si", 0.167, 0.668, 0.5549], ["Si", 0.3328, 0.0004, 0.5545], ["Si", 0.1662, 0.167, 0.5547], ["Si", 0.3328, 0.4992, 0.5546], ["Si", 0.4996, 0.833, 0.554], ["Si", 0.4997, 0.3334, 0.5545], ["Si", 0.6669, 0.6663, 0.5544], ["Si", 0.8329, 0.9998, 0.5542], ["Si", 0.6665, 0.1666, 0.5543], ["Si", 0.8336, 0.5001, 0.5546], ["Si", 0.0002, 0.8336, 0.5551], ["Si", 0.9997, 0.3335, 0.5547], ["C", 0.1667, 0.5, 0.5406], ["C", 0.3333, 0.8333, 0.5406], ["C", 0.1667, 1.0, 0.5406], ["C", 0.3333, 0.3333, 0.5406], ["C", 0.5, 0.6667, 0.5406], ["C", 0.5, 0.1667, 0.5406], ["C", 0.6667, 0.5, 0.5406], ["C", 0.8333, 0.8333, 0.5406], ["C", 0.6667, 1.0, 0.5406], ["C", 0.8333, 0.3333, 0.5406], ["C", 0.0, 0.6667, 0.5406], ["C", 0.0, 0.1667, 0.5406], ["Si", 0.1667, 0.5, 0.4984], ["Si", 0.3333, 0.8333, 0.4984], ["Si", 0.1667, 1.0, 0.4984], ["Si", 0.3333, 0.3333, 0.4984], ["Si", 0.5, 0.6667, 0.4984], ["Si", 0.5, 0.1667, 0.4984], ["Si", 0.6667, 0.5, 0.4984], ["Si", 0.8333, 0.8333, 0.4984], ["Si", 0.6667, 1.0, 0.4984], ["Si", 0.8333, 0.3333, 0.4984], ["Si", 0.0, 0.6667, 0.4984], ["Si", 0.0, 0.1667, 0.4984], ["C", 0.1667, 0.6667, 0.4843], ["C", 0.3333, 0.0, 0.4843], ["C", 0.1667, 0.1667, 0.4843], ["C", 0.3333, 0.5, 0.4843], ["C", 0.5, 0.8333, 0.4843], ["C", 0.5, 0.3333, 0.4843], ["C", 0.6667, 0.6667, 0.4843], ["C", 0.8333, 0.0, 0.4843], ["C", 0.6667, 0.1667, 0.4843], ["C", 0.8333, 0.5, 0.4843], ["C", 0.0, 0.8333, 0.4843], ["C", 0.0, 0.3333, 0.4843], ["Si", 0.1667, 0.6667, 0.4423], ["Si", 0.3333, 0.0, 0.4423], ["Si", 0.1667, 0.1667, 0.4423], ["Si", 0.3333, 0.5, 0.4423], ["Si", 0.5, 0.8333, 0.4423], ["Si", 0.5, 0.3333, 0.4423], ["Si", 0.6667, 0.6667, 0.4423], ["Si", 0.8333, 0.0, 0.4423], ["Si", 0.6667, 0.1667, 0.4423], ["Si", 0.8333, 0.5, 0.4423], ["Si", 0.0, 0.8333, 0.4423], ["Si", 0.0, 0.3333, 0.4423], ["C", 1.0, 0.5, 0.4284], ["C", 0.1667, 0.8333, 0.4284], ["C", 0.0, 0.0, 0.4284], ["C", 0.1667, 0.3333, 0.4284], ["C", 0.3333, 0.6667, 0.4284], ["C", 0.3333, 0.1667, 0.4284], ["C", 0.5, 0.5, 0.4284], ["C", 0.6667, 0.8333, 0.4284], ["C", 0.5, 1.0, 0.4284], ["C", 0.6667, 0.3333, 0.4284], ["C", 0.8333, 0.6667, 0.4284], ["C", 0.8333, 0.1667, 0.4284], ["Si", 1.0, 0.5, 0.3862], ["Si", 0.1667, 0.8333, 0.3862], ["Si", 0.0, 0.0, 0.3862], ["Si", 0.1667, 0.3333, 0.3862], ["Si", 0.3333, 0.6667, 0.3862], ["Si", 0.3333, 0.1667, 0.3862], ["Si", 0.5, 0.5, 0.3862], ["Si", 0.6667, 0.8333, 0.3862], ["Si", 0.5, 1.0, 0.3862], ["Si", 0.6667, 0.3333, 0.3862], ["Si", 0.8333, 0.6667, 0.3862], ["Si", 0.8333, 0.1667, 0.3862], ["C", 0.1667, 0.6667, 0.3721], ["C", 0.3333, 0.0, 0.3721], ["C", 0.1667, 0.1667, 0.3721], ["C", 0.3333, 0.5, 0.3721], ["C", 0.5, 0.8333, 0.3721], ["C", 0.5, 0.3333, 0.3721], ["C", 0.6667, 0.6667, 0.3721], ["C", 0.8333, 0.0, 0.3721], ["C", 0.6667, 0.1667, 0.3721], ["C", 0.8333, 0.5, 0.3721], ["C", 0.0, 0.8333, 0.3721], ["C", 0.0, 0.3333, 0.3721], ["H", 0.1667, 0.6667, 0.3483], ["H", 0.3333, 0.0, 0.3483], ["H", 0.1667, 0.1667, 0.3483], ["H", 0.3333, 0.5, 0.3483], ["H", 0.5, 0.8333, 0.3483], ["H", 0.5, 0.3333, 0.3483], ["H", 0.6667, 0.6667, 0.3483], ["H", 0.8333, 0.0, 0.3483], ["H", 0.6667, 0.1667, 0.3483], ["H", 0.8333, 0.5, 0.3483], ["H", 0.0, 0.8333, 0.3483], ["H", 0.0, 0.3333, 0.3483], ["Si", 0.9943, 0.499, 0.9986], ["Si", 0.1668, 0.8346, 0.0005], ["Si", 0.9967, 0.0015, 0.0017], ["Si", 0.1654, 0.3386, 0.9983], ["Si", 0.3385, 0.6692, 0.998], ["Si", 0.3337, 0.1677, 0.0014], ["Si", 0.494, 0.4966, 0.9987], ["Si", 0.6673, 0.8341, 0.0017], ["Si", 0.5028, 0.0, 0.9996], ["Si", 0.6647, 0.3372, 1.0], ["Si", 0.8355, 0.6698, 0.0014], ["Si", 0.8358, 0.1715, 0.9994], ["C", 0.1667, 0.666, 0.0118], ["C", 0.3345, 0.9998, 0.0137], ["C", 0.1656, 0.17, 0.0132], ["C", 0.3324, 0.5014, 0.0134], ["C", 0.4997, 0.8338, 0.0145], ["C", 0.4991, 0.3351, 0.0146], ["C", 0.6642, 0.664, 0.0133], ["C", 0.8324, 0.0031, 0.0147], ["C", 0.6669, 0.17, 0.013], ["C", 0.8322, 0.5013, 0.0143], ["C", 0.0013, 0.8362, 0.015], ["C", 0.0007, 0.3372, 0.0139], ["Si", 0.1667, 0.666, 0.0552], ["Si", 0.3337, 0.9997, 0.056], ["Si", 0.1665, 0.1679, 0.0558], ["Si", 0.3331, 0.5003, 0.0556], ["Si", 0.4995, 0.8332, 0.0562], ["Si", 0.5002, 0.3341, 0.0563], ["Si", 0.6656, 0.6654, 0.0559], ["Si", 0.8331, 0.0009, 0.0564], ["Si", 0.6668, 0.1673, 0.0556], ["Si", 0.8332, 0.4998, 0.0562], ["Si", 0.0004, 0.8338, 0.0566], ["Si", 0.0005, 0.3344, 0.0558], ["C", 0.1667, 0.5, 0.07], ["C", 0.3333, 0.8333, 0.07], ["C", 0.1667, 1.0, 0.07], ["C", 0.3333, 0.3333, 0.07], ["C", 0.5, 0.6667, 0.07], ["C", 0.5, 0.1667, 0.07], ["C", 0.6667, 0.5, 0.07], ["C", 0.8333, 0.8333, 0.07], ["C", 0.6667, 1.0, 0.07], ["C", 0.8333, 0.3333, 0.07], ["C", 0.0, 0.6667, 0.07], ["C", 0.0, 0.1667, 0.07], ["Si", 0.1667, 0.5, 0.1122], ["Si", 0.3333, 0.8333, 0.1122], ["Si", 0.1667, 1.0, 0.1122], ["Si", 0.3333, 0.3333, 0.1122], ["Si", 0.5, 0.6667, 0.1122], ["Si", 0.5, 0.1667, 0.1122], ["Si", 0.6667, 0.5, 0.1122], ["Si", 0.8333, 0.8333, 0.1122], ["Si", 0.6667, 1.0, 0.1122], ["Si", 0.8333, 0.3333, 0.1122], ["Si", 0.0, 0.6667, 0.1122], ["Si", 0.0, 0.1667, 0.1122], ["C", 0.1667, 0.6667, 0.1263], ["C", 0.3333, 0.0, 0.1263], ["C", 0.1667, 0.1667, 0.1263], ["C", 0.3333, 0.5, 0.1263], ["C", 0.5, 0.8333, 0.1263], ["C", 0.5, 0.3333, 0.1263], ["C", 0.6667, 0.6667, 0.1263], ["C", 0.8333, 0.0, 0.1263], ["C", 0.6667, 0.1667, 0.1263], ["C", 0.8333, 0.5, 0.1263], ["C", 0.0, 0.8333, 0.1263], ["C", 0.0, 0.3333, 0.1263], ["Si", 0.1667, 0.6667, 0.1683], ["Si", 0.3333, 0.0, 0.1683], ["Si", 0.1667, 0.1667, 0.1683], ["Si", 0.3333, 0.5, 0.1683], ["Si", 0.5, 0.8333, 0.1683], ["Si", 0.5, 0.3333, 0.1683], ["Si", 0.6667, 0.6667, 0.1683], ["Si", 0.8333, 0.0, 0.1683], ["Si", 0.6667, 0.1667, 0.1683], ["Si", 0.8333, 0.5, 0.1683], ["Si", 0.0, 0.8333, 0.1683], ["Si", 0.0, 0.3333, 0.1683], ["C", 1.0, 0.5, 0.1822], ["C", 0.1667, 0.8333, 0.1822], ["C", 0.0, 0.0, 0.1822], ["C", 0.1667, 0.3333, 0.1822], ["C", 0.3333, 0.6667, 0.1822], ["C", 0.3333, 0.1667, 0.1822], ["C", 0.5, 0.5, 0.1822], ["C", 0.6667, 0.8333, 0.1822], ["C", 0.5, 1.0, 0.1822], ["C", 0.6667, 0.3333, 0.1822], ["C", 0.8333, 0.6667, 0.1822], ["C", 0.8333, 0.1667, 0.1822], ["Si", 1.0, 0.5, 0.2244], ["Si", 0.1667, 0.8333, 0.2244], ["Si", 0.0, 0.0, 0.2244], ["Si", 0.1667, 0.3333, 0.2244], ["Si", 0.3333, 0.6667, 0.2244], ["Si", 0.3333, 0.1667, 0.2244], ["Si", 0.5, 0.5, 0.2244], ["Si", 0.6667, 0.8333, 0.2244], ["Si", 0.5, 1.0, 0.2244], ["Si", 0.6667, 0.3333, 0.2244], ["Si", 0.8333, 0.6667, 0.2244], ["Si", 0.8333, 0.1667, 0.2244], ["C", 0.1667, 0.6667, 0.2385], ["C", 0.3333, 0.0, 0.2385], ["C", 0.1667, 0.1667, 0.2385], ["C", 0.3333, 0.5, 0.2385], ["C", 0.5, 0.8333, 0.2385], ["C", 0.5, 0.3333, 0.2385], ["C", 0.6667, 0.6667, 0.2385], ["C", 0.8333, 0.0, 0.2385], ["C", 0.6667, 0.1667, 0.2385], ["C", 0.8333, 0.5, 0.2385], ["C", 0.0, 0.8333, 0.2385], ["C", 0.0, 0.3333, 0.2385], ["H", 0.1667, 0.6667, 0.2623], ["H", 0.3333, 0.0, 0.2623], ["H", 0.1667, 0.1667, 0.2623], ["H", 0.3333, 0.5, 0.2623], ["H", 0.5, 0.8333, 0.2623], ["H", 0.5, 0.3333, 0.2623], ["H", 0.6667, 0.6667, 0.2623], ["H", 0.8333, 0.0, 0.2623], ["H", 0.6667, 0.1667, 0.2623], ["H", 0.8333, 0.5, 0.2623], ["H", 0.0, 0.8333, 0.2623], ["H", 0.0, 0.3333, 0.2623], ["O", 0.4729, 0.1572, 0.9132], ["O", 0.3229, 0.3201, 0.9112], ["Ta", 0.5163, 0.6846, 0.6746], ["O", 0.6949, 0.134, 0.8725], ["Ta", 0.3426, 0.6848, 0.7344], ["O", 0.7447, 0.0093, 0.9161], ["O", 0.6582, 0.3567, 0.9631], ["O", 0.2242, 0.6942, 0.6976], ["O", 0.8049, 0.0274, 0.7086], ["O", 0.4163, 0.9076, 0.8478], ["O", 0.4679, 0.908, 0.9007], ["Ta", 0.8468, 0.7094, 0.78], ["O", 0.4107, 0.107, 0.7597], ["O", 0.1859, 0.6579, 0.8273], ["Ta", 0.2162, 0.8448, 0.836], ["O", 0.6595, 0.0087, 0.8023], ["O", 0.8303, 0.6534, 0.6479], ["O", 0.3446, 0.6828, 0.7821], ["O", 0.5117, 0.5097, 0.6475], ["Hf", 0.836, 0.2034, 0.7988], ["O", 0.9848, 0.9874, 0.965], ["O", 0.1495, 0.3323, 0.6484], ["Hf", 0.2029, 0.9495, 0.7538], ["O", 0.2409, 0.9676, 0.7062], ["O", 0.103, 0.4035, 0.8013], ["O", 0.4834, 0.9822, 0.6451], ["Hf", 0.6723, 0.4879, 0.6709], ["O", 0.2875, 0.0555, 0.863], ["O", 0.6667, 0.5544, 0.7715], ["Hf", 0.2892, 0.491, 0.8288], ["O", 0.2106, 0.7604, 0.7506], ["Hf", 0.1239, 0.5907, 0.783], ["Ta", 0.1871, 0.1559, 0.8798], ["Hf", 0.1959, 0.3156, 0.7668], ["O", 0.4968, 0.695, 0.8265], ["O", 0.9656, 0.4867, 0.9619], ["Hf", 0.4959, 0.7682, 0.8692], ["O", 0.1555, 0.0248, 0.9162], ["Ta", 0.5765, 0.8899, 0.936], ["O", 0.183, 0.9012, 0.7997], ["Ta", 0.4698, 0.3073, 0.9351], ["O", 0.9473, 0.6088, 0.7828], ["Ta", 0.9334, 0.1432, 0.6796], ["O", 0.1787, 0.4954, 0.7458], ["O", 0.5068, 0.9036, 0.7513], ["Hf", 0.1537, 0.5007, 0.676], ["O", 0.9, 0.1471, 0.8381], ["O", 0.3245, 0.17, 0.6475], ["O", 0.3479, 0.5423, 0.6976], ["O", 0.0178, 0.5114, 0.6469], ["Hf", 0.8181, 0.5226, 0.9332], ["Hf", 0.7701, 0.3716, 0.8616], ["O", 0.1361, 0.0973, 0.7608], ["O", 0.3635, 0.6753, 0.9617], ["Hf", 0.9875, 0.3297, 0.9323], ["O", 0.5076, 0.6664, 0.7464], ["O", 0.7688, 0.855, 0.7696], ["O", 0.5213, 0.7098, 0.9139], ["O", 0.5154, 0.9902, 0.9633], ["O", 0.6705, 0.8378, 0.9657], ["O", 0.8281, 0.153, 0.6462], ["Hf", 0.1649, 0.0302, 0.6723], ["O", 0.8528, 0.1875, 0.9637], ["O", 0.344, 0.5668, 0.8729], ["O", 0.163, 0.3557, 0.9616], ["O", 0.3454, 0.4012, 0.7978], ["O", 0.6295, 0.4618, 0.9152], ["Hf", 0.5681, 0.8098, 0.7869], ["O", 0.3415, 0.6568, 0.6466], ["O", 0.861, 0.3933, 0.9061], ["O", 0.8551, 0.681, 0.9651], ["O", 0.7355, 0.2341, 0.7616], ["Hf", 0.5419, 0.4979, 0.7351], ["O", 0.3445, 0.3477, 0.7371], ["O", 0.3478, 0.1756, 0.9654], ["O", 0.4698, 0.4731, 0.9619], ["Hf", 0.8651, 0.7631, 0.8631], ["O", 0.6621, 0.3328, 0.6459], ["Hf", 0.3369, 0.5245, 0.9279], ["O", 0.1835, 0.867, 0.6493], ["O", 0.6489, 0.8174, 0.6456], ["O", 0.722, 0.8537, 0.8678], ["O", 0.9131, 0.7315, 0.9116], ["O", 0.1577, 0.8391, 0.9633], ["Ta", 0.8457, 0.0671, 0.8752], ["O", 0.013, 0.2047, 0.8991], ["O", 0.559, 0.2583, 0.8562], ["O", 0.0628, 0.7839, 0.861], ["Ta", 0.0342, 0.8774, 0.9401], ["O", 0.0666, 0.0953, 0.7018], ["O", 0.9584, 0.1788, 0.766], ["Ta", 0.4869, 0.0807, 0.876], ["O", 0.7724, 0.555, 0.8627], ["O", 0.1568, 0.5055, 0.917], ["Hf", 0.3724, 0.9061, 0.6817], ["O", 0.838, 0.3611, 0.8229], ["O", 0.6378, 0.4098, 0.711], ["Hf", 0.9269, 0.0055, 0.7431], ["O", 0.5287, 0.0846, 0.703], ["O", 0.9911, 0.0133, 0.6476], ["O", 0.4941, 0.8191, 0.6978], ["O", 0.9978, 0.0004, 0.8691], ["O", 0.225, 0.2958, 0.8521], ["O", 0.6403, 0.6432, 0.6968], ["Ta", 0.5651, 0.0992, 0.7436], ["O", 0.9985, 0.3222, 0.6965], ["O", 0.8563, 0.7734, 0.8188], ["O", 0.9724, 0.8315, 0.7471]]}, "structure_after_r2scan": {"lattice_angstrom": [[9.228, 5.328, 0.0], [-9.228, 5.328, 0.0], [0.0, 0.0, 44.882]], "sites_fractional": [["Si", 0.0013, 0.5009, 0.6111], ["Si", 0.1702, 0.8383, 0.6119], ["Si", 0.9963, 0.0011, 0.6103], ["Si", 0.1635, 0.332, 0.6116], ["Si", 0.3354, 0.6658, 0.6097], ["Si", 0.3334, 0.1682, 0.6105], ["Si", 0.5013, 0.4993, 0.6099], ["Si", 0.6647, 0.8308, 0.6093], ["Si", 0.498, 0.9973, 0.6097], ["Si", 0.6667, 0.3308, 0.6097], ["Si", 0.8348, 0.6648, 0.6114], ["Si", 0.8312, 0.1648, 0.6102], ["C", 0.1688, 0.6699, 0.5976], ["C", 0.3336, 0.002, 0.5964], ["C", 0.1652, 0.1668, 0.5971], ["C", 0.3327, 0.4974, 0.597], ["C", 0.4996, 0.8319, 0.5957], ["C", 0.4997, 0.3329, 0.5966], ["C", 0.6683, 0.6657, 0.5964], ["C", 0.8311, 0.9984, 0.5964], ["C", 0.6656, 0.1643, 0.5966], ["C", 0.8347, 0.4993, 0.5966], ["C", 0.0007, 0.8344, 0.5981], ["C", 0.9986, 0.3327, 0.5968], ["Si", 0.1672, 0.6678, 0.555], ["Si", 0.333, 0.0002, 0.5546], ["Si", 0.1663, 0.1668, 0.5548], ["Si", 0.333, 0.4991, 0.5546], ["Si", 0.4997, 0.8328, 0.5541], ["Si", 0.4996, 0.3331, 0.5545], ["Si", 0.667, 0.6662, 0.5545], ["Si", 0.833, 0.9996, 0.5543], ["Si", 0.6666, 0.1663, 0.5545], ["Si", 0.8338, 0.4999, 0.5547], ["Si", 0.0002, 0.8334, 0.5551], ["Si", 0.9996, 0.3332, 0.5548], ["C", 0.1667, 0.5, 0.5406], ["C", 0.3333, 0.8333, 0.5406], ["C", 0.1667, 1.0, 0.5406], ["C", 0.3333, 0.3333, 0.5406], ["C", 0.5, 0.6667, 0.5406], ["C", 0.5, 0.1667, 0.5406], ["C", 0.6667, 0.5, 0.5406], ["C", 0.8333, 0.8333, 0.5406], ["C", 0.6667, 1.0, 0.5406], ["C", 0.8333, 0.3333, 0.5406], ["C", 0.0, 0.6667, 0.5406], ["C", 0.0, 0.1667, 0.5406], ["Si", 0.1667, 0.5, 0.4984], ["Si", 0.3333, 0.8333, 0.4984], ["Si", 0.1667, 1.0, 0.4984], ["Si", 0.3333, 0.3333, 0.4984], ["Si", 0.5, 0.6667, 0.4984], ["Si", 0.5, 0.1667, 0.4984], ["Si", 0.6667, 0.5, 0.4984], ["Si", 0.8333, 0.8333, 0.4984], ["Si", 0.6667, 1.0, 0.4984], ["Si", 0.8333, 0.3333, 0.4984], ["Si", 0.0, 0.6667, 0.4984], ["Si", 0.0, 0.1667, 0.4984], ["C", 0.1667, 0.6667, 0.4843], ["C", 0.3333, 0.0, 0.4843], ["C", 0.1667, 0.1667, 0.4843], ["C", 0.3333, 0.5, 0.4843], ["C", 0.5, 0.8333, 0.4843], ["C", 0.5, 0.3333, 0.4843], ["C", 0.6667, 0.6667, 0.4843], ["C", 0.8333, 0.0, 0.4843], ["C", 0.6667, 0.1667, 0.4843], ["C", 0.8333, 0.5, 0.4843], ["C", 0.0, 0.8333, 0.4843], ["C", 0.0, 0.3333, 0.4843], ["Si", 0.1667, 0.6667, 0.4423], ["Si", 0.3333, 0.0, 0.4423], ["Si", 0.1667, 0.1667, 0.4423], ["Si", 0.3333, 0.5, 0.4423], ["Si", 0.5, 0.8333, 0.4423], ["Si", 0.5, 0.3333, 0.4423], ["Si", 0.6667, 0.6667, 0.4423], ["Si", 0.8333, 0.0, 0.4423], ["Si", 0.6667, 0.1667, 0.4423], ["Si", 0.8333, 0.5, 0.4423], ["Si", 0.0, 0.8333, 0.4423], ["Si", 0.0, 0.3333, 0.4423], ["C", 1.0, 0.5, 0.4284], ["C", 0.1667, 0.8333, 0.4284], ["C", 0.0, 0.0, 0.4284], ["C", 0.1667, 0.3333, 0.4284], ["C", 0.3333, 0.6667, 0.4284], ["C", 0.3333, 0.1667, 0.4284], ["C", 0.5, 0.5, 0.4284], ["C", 0.6667, 0.8333, 0.4284], ["C", 0.5, 1.0, 0.4284], ["C", 0.6667, 0.3333, 0.4284], ["C", 0.8333, 0.6667, 0.4284], ["C", 0.8333, 0.1667, 0.4284], ["Si", 1.0, 0.5, 0.3862], ["Si", 0.1667, 0.8333, 0.3862], ["Si", 0.0, 0.0, 0.3862], ["Si", 0.1667, 0.3333, 0.3862], ["Si", 0.3333, 0.6667, 0.3862], ["Si", 0.3333, 0.1667, 0.3862], ["Si", 0.5, 0.5, 0.3862], ["Si", 0.6667, 0.8333, 0.3862], ["Si", 0.5, 1.0, 0.3862], ["Si", 0.6667, 0.3333, 0.3862], ["Si", 0.8333, 0.6667, 0.3862], ["Si", 0.8333, 0.1667, 0.3862], ["C", 0.1667, 0.6667, 0.3721], ["C", 0.3333, 0.0, 0.3721], ["C", 0.1667, 0.1667, 0.3721], ["C", 0.3333, 0.5, 0.3721], ["C", 0.5, 0.8333, 0.3721], ["C", 0.5, 0.3333, 0.3721], ["C", 0.6667, 0.6667, 0.3721], ["C", 0.8333, 0.0, 0.3721], ["C", 0.6667, 0.1667, 0.3721], ["C", 0.8333, 0.5, 0.3721], ["C", 0.0, 0.8333, 0.3721], ["C", 0.0, 0.3333, 0.3721], ["H", 0.1667, 0.6667, 0.3483], ["H", 0.3333, 0.0, 0.3483], ["H", 0.1667, 0.1667, 0.3483], ["H", 0.3333, 0.5, 0.3483], ["H", 0.5, 0.8333, 0.3483], ["H", 0.5, 0.3333, 0.3483], ["H", 0.6667, 0.6667, 0.3483], ["H", 0.8333, 0.0, 0.3483], ["H", 0.6667, 0.1667, 0.3483], ["H", 0.8333, 0.5, 0.3483], ["H", 0.0, 0.8333, 0.3483], ["H", 0.0, 0.3333, 0.3483], ["Si", 0.9944, 0.4971, 0.9988], ["Si", 0.1672, 0.8331, 0.0008], ["Si", 0.9968, 0.9996, 0.0016], ["Si", 0.1655, 0.3367, 0.9985], ["Si", 0.3385, 0.6677, 0.9983], ["Si", 0.3341, 0.166, 0.0015], ["Si", 0.494, 0.4948, 0.999], ["Si", 0.6675, 0.8326, 0.0017], ["Si", 0.5027, 0.9983, 0.9998], ["Si", 0.6645, 0.3352, 0.0002], ["Si", 0.8354, 0.6681, 0.0015], ["Si", 0.8357, 0.1697, 0.9995], ["C", 0.1667, 0.6646, 0.0118], ["C", 0.3347, 0.9984, 0.0138], ["C", 0.1659, 0.1682, 0.013], ["C", 0.3325, 0.5, 0.0134], ["C", 0.5001, 0.8325, 0.0146], ["C", 0.4991, 0.3335, 0.0147], ["C", 0.6646, 0.6628, 0.0133], ["C", 0.8328, 0.0016, 0.0146], ["C", 0.6669, 0.1685, 0.013], ["C", 0.8321, 0.4998, 0.0143], ["C", 0.0015, 0.8348, 0.0151], ["C", 0.0006, 0.3355, 0.0139], ["Si", 0.1667, 0.6656, 0.0552], ["Si", 0.3338, 0.9994, 0.0561], ["Si", 0.1664, 0.1675, 0.0558], ["Si", 0.333, 0.5, 0.0556], ["Si", 0.4995, 0.8329, 0.0562], ["Si", 0.5001, 0.3338, 0.0563], ["Si", 0.6655, 0.6651, 0.0559], ["Si", 0.8332, 0.0007, 0.0563], ["Si", 0.6667, 0.167, 0.0556], ["Si", 0.8331, 0.4995, 0.0562], ["Si", 0.0003, 0.8335, 0.0566], ["Si", 0.0004, 0.334, 0.0558], ["C", 0.1667, 0.5, 0.07], ["C", 0.3333, 0.8333, 0.07], ["C", 0.1667, 1.0, 0.07], ["C", 0.3333, 0.3333, 0.07], ["C", 0.5, 0.6667, 0.07], ["C", 0.5, 0.1667, 0.07], ["C", 0.6667, 0.5, 0.07], ["C", 0.8333, 0.8333, 0.07], ["C", 0.6667, 1.0, 0.07], ["C", 0.8333, 0.3333, 0.07], ["C", 0.0, 0.6667, 0.07], ["C", 0.0, 0.1667, 0.07], ["Si", 0.1667, 0.5, 0.1122], ["Si", 0.3333, 0.8333, 0.1122], ["Si", 0.1667, 1.0, 0.1122], ["Si", 0.3333, 0.3333, 0.1122], ["Si", 0.5, 0.6667, 0.1122], ["Si", 0.5, 0.1667, 0.1122], ["Si", 0.6667, 0.5, 0.1122], ["Si", 0.8333, 0.8333, 0.1122], ["Si", 0.6667, 1.0, 0.1122], ["Si", 0.8333, 0.3333, 0.1122], ["Si", 0.0, 0.6667, 0.1122], ["Si", 0.0, 0.1667, 0.1122], ["C", 0.1667, 0.6667, 0.1263], ["C", 0.3333, 0.0, 0.1263], ["C", 0.1667, 0.1667, 0.1263], ["C", 0.3333, 0.5, 0.1263], ["C", 0.5, 0.8333, 0.1263], ["C", 0.5, 0.3333, 0.1263], ["C", 0.6667, 0.6667, 0.1263], ["C", 0.8333, 0.0, 0.1263], ["C", 0.6667, 0.1667, 0.1263], ["C", 0.8333, 0.5, 0.1263], ["C", 0.0, 0.8333, 0.1263], ["C", 0.0, 0.3333, 0.1263], ["Si", 0.1667, 0.6667, 0.1683], ["Si", 0.3333, 0.0, 0.1683], ["Si", 0.1667, 0.1667, 0.1683], ["Si", 0.3333, 0.5, 0.1683], ["Si", 0.5, 0.8333, 0.1683], ["Si", 0.5, 0.3333, 0.1683], ["Si", 0.6667, 0.6667, 0.1683], ["Si", 0.8333, 0.0, 0.1683], ["Si", 0.6667, 0.1667, 0.1683], ["Si", 0.8333, 0.5, 0.1683], ["Si", 0.0, 0.8333, 0.1683], ["Si", 0.0, 0.3333, 0.1683], ["C", 1.0, 0.5, 0.1822], ["C", 0.1667, 0.8333, 0.1822], ["C", 0.0, 0.0, 0.1822], ["C", 0.1667, 0.3333, 0.1822], ["C", 0.3333, 0.6667, 0.1822], ["C", 0.3333, 0.1667, 0.1822], ["C", 0.5, 0.5, 0.1822], ["C", 0.6667, 0.8333, 0.1822], ["C", 0.5, 1.0, 0.1822], ["C", 0.6667, 0.3333, 0.1822], ["C", 0.8333, 0.6667, 0.1822], ["C", 0.8333, 0.1667, 0.1822], ["Si", 1.0, 0.5, 0.2244], ["Si", 0.1667, 0.8333, 0.2244], ["Si", 0.0, 0.0, 0.2244], ["Si", 0.1667, 0.3333, 0.2244], ["Si", 0.3333, 0.6667, 0.2244], ["Si", 0.3333, 0.1667, 0.2244], ["Si", 0.5, 0.5, 0.2244], ["Si", 0.6667, 0.8333, 0.2244], ["Si", 0.5, 1.0, 0.2244], ["Si", 0.6667, 0.3333, 0.2244], ["Si", 0.8333, 0.6667, 0.2244], ["Si", 0.8333, 0.1667, 0.2244], ["C", 0.1667, 0.6667, 0.2385], ["C", 0.3333, 0.0, 0.2385], ["C", 0.1667, 0.1667, 0.2385], ["C", 0.3333, 0.5, 0.2385], ["C", 0.5, 0.8333, 0.2385], ["C", 0.5, 0.3333, 0.2385], ["C", 0.6667, 0.6667, 0.2385], ["C", 0.8333, 0.0, 0.2385], ["C", 0.6667, 0.1667, 0.2385], ["C", 0.8333, 0.5, 0.2385], ["C", 0.0, 0.8333, 0.2385], ["C", 0.0, 0.3333, 0.2385], ["H", 0.1667, 0.6667, 0.2623], ["H", 0.3333, 0.0, 0.2623], ["H", 0.1667, 0.1667, 0.2623], ["H", 0.3333, 0.5, 0.2623], ["H", 0.5, 0.8333, 0.2623], ["H", 0.5, 0.3333, 0.2623], ["H", 0.6667, 0.6667, 0.2623], ["H", 0.8333, 0.0, 0.2623], ["H", 0.6667, 0.1667, 0.2623], ["H", 0.8333, 0.5, 0.2623], ["H", 0.0, 0.8333, 0.2623], ["H", 0.0, 0.3333, 0.2623], ["O", 0.4792, 0.1565, 0.9131], ["O", 0.3242, 0.3142, 0.9116], ["Ta", 0.5174, 0.6788, 0.6742], ["O", 0.6976, 0.1274, 0.8728], ["Ta", 0.3467, 0.6784, 0.7346], ["O", 0.7447, 0.0046, 0.9164], ["O", 0.6582, 0.3538, 0.9632], ["O", 0.2269, 0.6904, 0.6977], ["O", 0.8088, 0.0266, 0.7096], ["O", 0.4217, 0.9033, 0.8479], ["O", 0.4679, 0.9032, 0.901], ["Ta", 0.8546, 0.7063, 0.7804], ["O", 0.4196, 0.0979, 0.7605], ["O", 0.1927, 0.6536, 0.828], ["Ta", 0.221, 0.8406, 0.8363], ["O", 0.6656, 0.0033, 0.8021], ["O", 0.8323, 0.654, 0.6478], ["O", 0.3518, 0.6813, 0.7829], ["O", 0.5141, 0.507, 0.6475], ["Hf", 0.8439, 0.1989, 0.7992], ["O", 0.9857, 0.9845, 0.9648], ["O", 0.1536, 0.3333, 0.6483], ["Hf", 0.2115, 0.9454, 0.7535], ["O", 0.2466, 0.9662, 0.7061], ["O", 0.1113, 0.3991, 0.802], ["O", 0.4844, 0.9807, 0.6454], ["Hf", 0.6783, 0.4878, 0.6708], ["O", 0.2903, 0.0484, 0.8634], ["O", 0.6753, 0.5504, 0.7718], ["Hf", 0.296, 0.4838, 0.8296], ["O", 0.219, 0.7561, 0.7505], ["Hf", 0.1327, 0.5875, 0.7841], ["Ta", 0.1909, 0.1492, 0.8807], ["Hf", 0.2053, 0.3109, 0.7673], ["O", 0.5022, 0.6894, 0.8273], ["O", 0.9661, 0.483, 0.962], ["Hf", 0.4988, 0.7626, 0.8698], ["O", 0.1598, 0.0195, 0.9168], ["Ta", 0.5758, 0.8865, 0.9365], ["O", 0.1899, 0.8949, 0.7997], ["Ta", 0.4726, 0.3035, 0.9354], ["O", 0.9575, 0.6081, 0.7831], ["Ta", 0.9347, 0.1405, 0.68], ["O", 0.1867, 0.4897, 0.7467], ["O", 0.5147, 0.8954, 0.7515], ["Hf", 0.1546, 0.4972, 0.6757], ["O", 0.9009, 0.1373, 0.8384], ["O", 0.3241, 0.1676, 0.6474], ["O", 0.3482, 0.5365, 0.6973], ["O", 0.018, 0.5088, 0.6471], ["Hf", 0.8191, 0.5198, 0.9333], ["Hf", 0.7732, 0.3657, 0.8618], ["O", 0.1453, 0.093, 0.7605], ["O", 0.3641, 0.6735, 0.9619], ["Hf", 0.9878, 0.3263, 0.9327], ["O", 0.5096, 0.6575, 0.747], ["O", 0.7748, 0.8493, 0.7693], ["O", 0.5218, 0.7063, 0.9145], ["O", 0.5144, 0.9873, 0.9635], ["O", 0.671, 0.8344, 0.9657], ["O", 0.8303, 0.1522, 0.6467], ["Hf", 0.1674, 0.0264, 0.6721], ["O", 0.8518, 0.1838, 0.9637], ["O", 0.3493, 0.5611, 0.8736], ["O", 0.163, 0.353, 0.9618], ["O", 0.3542, 0.3963, 0.7985], ["O", 0.6307, 0.461, 0.9155], ["Hf", 0.5748, 0.8037, 0.7873], ["O", 0.3431, 0.656, 0.6467], ["O", 0.861, 0.3891, 0.9063], ["O", 0.8574, 0.6787, 0.9651], ["O", 0.7458, 0.2306, 0.7618], ["Hf", 0.5507, 0.494, 0.7355], ["O", 0.3532, 0.3431, 0.7375], ["O", 0.3493, 0.1717, 0.9655], ["O", 0.4696, 0.4694, 0.9621], ["Hf", 0.8673, 0.7561, 0.8635], ["O", 0.6616, 0.3317, 0.6458], ["Hf", 0.3375, 0.5205, 0.9286], ["O", 0.1822, 0.8633, 0.6492], ["O", 0.6497, 0.8152, 0.6458], ["O", 0.7251, 0.8468, 0.8685], ["O", 0.9157, 0.7279, 0.9116], ["O", 0.1599, 0.8366, 0.9636], ["Ta", 0.8489, 0.0606, 0.8759], ["O", 0.0143, 0.2001, 0.8996], ["O", 0.5629, 0.2526, 0.856], ["O", 0.065, 0.7783, 0.8606], ["Ta", 0.0352, 0.8728, 0.9407], ["O", 0.0683, 0.091, 0.7018], ["O", 0.9678, 0.1736, 0.7669], ["Ta", 0.4904, 0.0755, 0.876], ["O", 0.7754, 0.5488, 0.8627], ["O", 0.1581, 0.5012, 0.917], ["Hf", 0.3761, 0.9019, 0.6819], ["O", 0.845, 0.3558, 0.8234], ["O", 0.647, 0.409, 0.711], ["Hf", 0.9346, 0.0021, 0.7432], ["O", 0.5344, 0.0768, 0.7041], ["O", 0.994, 0.0118, 0.6478], ["O", 0.4962, 0.8125, 0.6982], ["O", 0.001, 0.9948, 0.8702], ["O", 0.2286, 0.2872, 0.8525], ["O", 0.641, 0.6387, 0.6972], ["Ta", 0.5748, 0.0916, 0.7443], ["O", 0.0011, 0.3198, 0.6969], ["O", 0.8615, 0.7697, 0.8192], ["O", 0.9803, 0.8286, 0.7473]]}, "definitions": "The barrier for holes is the channel's valence edge less the insulator's, and that for electrons is the insulator's conduction edge less the channel's. By our own rule, the glass's valence edge passes over one filled level for every 20 anions, which in oxides usually puts it 0.2 to 0.7 eV under the highest, and with nitrogen can put it further. Its conduction edge passes over up to as many empty levels that are spread over fewer than ten atoms.", "run_times": ["r²SCAN and HSE06 on the channel's crystal (8 atoms): 8 s on 16 vCPUs (Intel Xeon).", "melt, quench and vibrations of the glass with PET-MAD, 6 runs (96 atoms): 2,324 to 2,488 s each on 4 vCPUs (AMD EPYC).", "r²SCAN relaxation of the glass in the DFT code, 6 runs (96 atoms): 133 to 468 s each on 16 vCPUs (AMD EPYC, Intel Xeon).", "levels of the glass in the DFT code, once with HSE06 and twice with dielectric-dependent PBE0, 6 runs (96 atoms): 323 to 641 s each on 16 vCPUs (AMD EPYC, Intel Xeon).", "melt and quench of the insulator on the channel with PET-MAD, 10 runs (276 atoms): 741 to 1,582 s each on 16 vCPUs (AMD EPYC, Intel Xeon).", "r²SCAN relaxation of the stack in the DFT code, 10 runs (372 atoms): 220 to 579 s each on 16 vCPUs (AMD EPYC, Intel Xeon)."]}